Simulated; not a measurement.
{"formula": "ZrFeCo2", "space_group": "R-3m", "property": "relaxed structure and formation energy", "method": {"name": "r²SCAN", "program": "dft", "known_error": "On magnetic metals in our tests, it missed measured formation enthalpies by 0.08 eV per atom and volumes by 2% on average. Its competing phases and elements may have used any of our builds. Put on one zero, their energies agreed within 0.13 meV per atom in nine of ten, but about one magnetic run in fifty ended in another state."}, "notes": ["A learned potential took the relaxation's first steps, and DFT finished it. No distortion of lower symmetry was looked for, except any that an order of spins or orbitals brings, so the crystal may be unstable against one.", "The hull is built from a list of measured and predicted phases of these elements, in the same method. Most of those were relaxed by a learned potential and then loosely by DFT, which in a few left the potential's cell as it was.", "In our tests the cohesive energies of 22 transition metals missed by 0.4 eV per atom on average, and a compound carries its elements' errors in proportion.", "The states at the Fermi level are averaged over about 0.1 eV.", "A label such as Zr1 counts that element's sites, in the structure's order.", "The formation energy is relative to ω-Zr (lower in r²SCAN than its usual form), ferromagnetic bcc Fe and ferromagnetic fcc Co (lower in r²SCAN than its usual form).", "Our list of phases has no other structure of this formula, so none was compared.", "r²SCAN puts the magnetic metals Cr, Fe and Co too low in energy beside many of their compounds, so one that has been made can seem unstable, most of all where that element is among its competing phases. In our tests, the formation energies of CoSb, Co₂P, Zr₂Co, HfCo₂, FeGe, FeSi and Cr₃Si lay about 0.1 to 0.2 eV per atom above measured ones, but those of Pt's alloys with Cr or Fe (CrPt₃, FePt, FePt₃ and Fe₃Pt) lay about as far below.", "r²SCAN can give a metal moments that are too large, or that the real one lacks, and can choose the wrong order."], "values": {"formation_energy_eV_per_atom": -0.194, "energy_above_hull_meV_per_atom": 75, "cohesive_energy_eV_per_atom": 5.15, "band_gap_eV": 0.0, "states_at_fermi_level_per_eV_per_atom": 0.99, "unenhanced_sommerfeld_coefficient_mJ_per_K2_per_mol_of_atoms": 2.33, "density_g_per_cm3": 8.05, "volume_Å3_per_atom": 13.66, "magnetic_order": "ferrimagnetic", "kind_of_order_is_decided_in_this_method": true, "net_moment_μB_per_formula_unit": 4.52, "dimensions_of_bonding": 3, "is_polar": false, "nearest_neighbours_Å": {"Fe–Co": 2.4, "Zr–Co": 2.81, "Zr–Fe": 2.85}, "neighbours": {"Zr1": "6 Fe at 2.85 Å, 12 Co at 3.14 Å and 2 Zr at 3.27 Å", "Zr2": "9 Co (6 at 2.81 and 3 at 2.89 Å), 3 Fe at 2.92 Å and 4 Zr (3 at 3.09 and 1 at 3.27 Å)", "Fe1": "6 Co at 2.41 Å and 6 Zr at 2.92 Å [icosahedron]", "Fe2": "6 Co (3 at 2.40 and 3 at 2.42 Å), 3 Zr at 2.85 Å and 3 Fe at 2.86 Å", "Co": "3 Fe (1 at 2.40, 1 at 2.41 and 1 at 2.42 Å), 4 Co (2 at 2.44 and 2 at 2.50 Å) and 5 Zr (2 at 2.81, 1 at 2.89 and 2 at 3.14 Å) [icosahedron]"}, "lowest_mixture_of_other_formulas": [{"formula": "FeCo", "space_group": "Pm-3m", "share_of_atoms": 0.5, "formation_energy_eV_per_atom": -0.219, "structure_is_from": "the Materials Project"}, {"formula": "ZrCo", "space_group": "Pm-3m", "share_of_atoms": 0.5, "formation_energy_eV_per_atom": -0.318, "structure_is_from": "the Materials Project"}], "energy_above_that_mixture_meV_per_atom": 75}, "structure": {"cell": {"a": 4.944, "c": 23.235}, "sites": [["Zr", "3a", 0, 0, 0], ["Zr", "6c", 0, 0, 0.1409], ["Fe", "3b", 0, 0, 0.5], ["Fe", "6c", 0, 0, 0.3343], ["Co", "18h", 0.1646, 0.8354, 0.2497]], "relaxed_in": "r²SCAN", "before_relaxation": {"source": "a calculated one from the Alexandria database", "space_group": "R-3m", "cell": {"a": 4.902, "c": 23.482}, "sites": [["Zr", "3a", 0, 0, 0], ["Zr", "6c", 0, 0, 0.1391], ["Fe", "3b", 0, 0, 0.5], ["Fe", "6c", 0, 0, 0.3347], ["Co", "18h", 0.1641, 0.8359, 0.2495]]}}, "notes_on_the_results": {"notes": ["The relaxed crystal is itself among the listed phases, one from Alexandria."]}, "run_times": {"relaxation_and_ground_state": ["The learned potential PET-OMat, first guess at the structure, which DFT may not use (12 atoms): 9 s on 4 vCPUs (AMD EPYC).", "r²SCAN single point, 3 runs (12 atoms, spin-polarised): from 30 s (64 k-points) to 1.7 min (256 k-points, light settings) on 4 vCPUs (AMD EPYC), summing to 2.9 min.", "r²SCAN relaxation, 4 runs (spin-polarised): from 20 s (12 atoms, 256 k-points, 6 steps) to 51 s (24 atoms, 120 k-points, 6 steps) on 16 vCPUs (AMD EPYC), summing to 2.5 min.", "r²SCAN single point, 6 runs (12 atoms, 256 k-points, light settings): from 12 s to 1.9 min (spin-polarised) on 4 vCPUs (AMD EPYC), summing to 4.9 min.", "r²SCAN single point, 8 runs (spin-polarised): from 14 s (12 atoms, 500 k-points) to 61 s (24 atoms, 338 k-points) on 16 vCPUs (AMD EPYC), summing to 4.3 min.", "r²SCAN single point with band energies (12 atoms, 500 k-points, bands at 150 k-points, spin-polarised): 33 s on 16 vCPUs (AMD EPYC).", "Together these used 2.5 vCPU-hours."]}}